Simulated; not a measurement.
{"formula": "C6H4BrN3O4", "space_group": "P2_1/c", "property": "electric field gradients and quadrupole couplings", "method": {"name": "r²SCAN+rVV10", "program": "dft", "known_error": "In our tests on 74 crystals, 83 quadrupole couplings of various elements lay typically 10% from the measured ones, and within 25% four times in five, though small ones can be far off."}, "notes": ["The gradients are for atoms at rest. Vzz is the tensor's principal value of largest size. A coupling is the size of eQVzz/h, for the isotope's tabulated quadrupole moment Q (Stone, IAEA, INDC(NDS)-0833, 2021). A site's number counts its element's sites in the structure's order.", "Our tests had no ²H, and no ¹⁴N in a molecule. Where water or a CH₃, NH₃ or NH₄ group turns, a measured coupling is an average, and can be far smaller."], "caution": "Some of these results are doubtful; see the notes after them.", "values": {"sites": {"C1": {"Vzz_1e21_V_per_m2": 2.79, "asymmetry": 0.28}, "C2": {"Vzz_1e21_V_per_m2": 2.69, "asymmetry": 0.44}, "C3": {"Vzz_1e21_V_per_m2": 2.83, "asymmetry": 0.65}, "C4": {"Vzz_1e21_V_per_m2": 3.93, "asymmetry": 0.32}, "C5": {"Vzz_1e21_V_per_m2": 3.22, "asymmetry": 0.22}, "C6": {"Vzz_1e21_V_per_m2": 2.61, "asymmetry": 0.76}, "H1": {"Vzz_1e21_V_per_m2": 2.89, "asymmetry": 0.03, "isotope": "2H", "quadrupole_coupling_size_MHz": 0.2, "highest_NQR_line_MHz": 0.151}, "H2": {"Vzz_1e21_V_per_m2": 3.28, "asymmetry": 0.15, "isotope": "2H", "quadrupole_coupling_size_MHz": 0.227, "highest_NQR_line_MHz": 0.179}, "H3": {"Vzz_1e21_V_per_m2": 3.46, "asymmetry": 0.12, "isotope": "2H", "quadrupole_coupling_size_MHz": 0.239, "highest_NQR_line_MHz": 0.187}, "H4": {"Vzz_1e21_V_per_m2": 2.85, "asymmetry": 0.04, "isotope": "2H", "quadrupole_coupling_size_MHz": 0.197, "highest_NQR_line_MHz": 0.15}, "O1": {"Vzz_1e21_V_per_m2": -21.7, "asymmetry": 0.72, "isotope": "17O", "quadrupole_coupling_size_MHz": 13.4, "highest_NQR_line_MHz": 3.72}, "O2": {"Vzz_1e21_V_per_m2": -21.9, "asymmetry": 0.73, "isotope": "17O", "quadrupole_coupling_size_MHz": 13.5, "highest_NQR_line_MHz": 3.75}, "O3": {"Vzz_1e21_V_per_m2": -21.4, "asymmetry": 0.83, "isotope": "17O", "quadrupole_coupling_size_MHz": 13.3, "highest_NQR_line_MHz": 3.61}, "O4": {"Vzz_1e21_V_per_m2": -21.2, "asymmetry": 0.8, "isotope": "17O", "quadrupole_coupling_size_MHz": 13.1, "highest_NQR_line_MHz": 3.6}, "N1": {"Vzz_1e21_V_per_m2": -1.86, "asymmetry": 0.58, "isotope": "14N", "quadrupole_coupling_size_MHz": 0.921, "highest_NQR_line_MHz": 0.824}, "N2": {"Vzz_1e21_V_per_m2": -5.42, "asymmetry": 0.65, "isotope": "14N", "quadrupole_coupling_size_MHz": 2.68, "highest_NQR_line_MHz": 2.45}, "N3": {"Vzz_1e21_V_per_m2": -2.17, "asymmetry": 0.34, "isotope": "14N", "quadrupole_coupling_size_MHz": 1.07, "highest_NQR_line_MHz": 0.898}, "Br": {"Vzz_1e21_V_per_m2": 78.8, "asymmetry": 0.07, "Vzz_axis": "towards a neighbouring C", "isotope": "79Br", "quadrupole_coupling_size_MHz": 588, "highest_NQR_line_MHz": 294}}}, "structure": {"cell": {"a": 6.624, "b": 7.574, "c": 16.615, "beta": 107.76}, "sites": [["C", "4e", 0.0235, 0.1513, 0.3886], ["C", "4e", 0.055, 0.2058, 0.4741], ["C", "4e", 0.1239, 0.7108, 0.5106], ["C", "4e", 0.1651, 0.6815, 0.1748], ["C", "4e", 0.3101, 0.6811, 0.5729], ["C", "4e", 0.3291, 0.7358, 0.6553], ["H", "4e", 0.1827, 0.6388, 0.2384], ["H", "4e", 0.2465, 0.222, 0.5967], ["H", "4e", 0.357, 0.12, 0.5261], ["H", "4e", 0.4423, 0.6164, 0.5598], ["O", "4e", 0.1506, 0.0158, 0.2899], ["O", "4e", 0.3297, 0.1328, 0.7973], ["O", "4e", 0.3598, 0.0356, 0.418], ["O", "4e", 0.4604, 0.2605, 0.7073], ["N", "4e", 0.1868, 0.0625, 0.3634], ["N", "4e", 0.2339, 0.184, 0.5368], ["N", "4e", 0.4744, 0.2074, 0.7789], ["Br", "4e", 0.098, 0.6363, 0.3993]], "relaxed_in": "r²SCAN+rVV10", "starting_structure": "a measured one from the Crystallography Open Database"}, "ground_state": {"method": "r²SCAN+rVV10", "program": "dft", "energy_above_hull_meV_per_atom": 548, "magnetic_order": "none"}, "notes_on_the_results": {"notes": ["Among the atoms of Br, Vzz lies along 2 different directions.", "By Löwdin's projections, Br's p orbital along the axis of Vzz holds 1.17 electrons, and the two across it 1.93 each on average. These counts move charge from anions to cations, so they compare only between sites with like neighbours, and to about 0.03 electron. In our tests such counts followed large changes of a gradient, but not always those of about 10%.", "Where the asymmetry is near 1, Vzz's sign and axis say little.", "The remaining notes are on the crystal's structure and ground state.", "In our tests on crystals of molecules, so narrow a gap in r²SCAN+rVV10 was typically 25 to 40% narrower than HSE06's, which may itself be too narrow."]}, "run_times": {"this_property": ["r²SCAN+rVV10 single point with electric field gradients (72 atoms, 60 k-points): 65 s on 16 vCPUs (Intel Xeon).", "r²SCAN+rVV10 single point (72 atoms, 60 k-points): 91 s on 16 vCPUs (Intel Xeon).", "Together these used 42 vCPU-minutes."]}}